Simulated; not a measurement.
{"formula": "Li3TbSc2Se6", "space_group": "C2/m", "property": "relaxed structure and formation energy", "method": {"name": "r²SCAN", "program": "our DFT code", "known_error": "On compounds of trivalent lanthanides with 4f in the core in our tests, it missed measured volumes by 1.5% and five formation enthalpies by 0.1 eV per atom on average. Its competing phases and elements may have used any of our builds. Put on one zero, their energies agreed within 0.13 meV per atom in nine of ten, but about one magnetic run in fifty ended in another state."}, "notes": ["A learned potential took the relaxation's first steps, and DFT finished it. No distortion of lower symmetry was looked for, except any that an order of spins or orbitals brings, so the crystal may be unstable against one.", "The hull is built from a list of measured and predicted phases of these elements, in the same method. Most of those were relaxed by a learned potential and then loosely by DFT, which in a few left the potential's cell as it was.", "A label such as Li1 counts that element's sites, in the structure's order.", "The formation energy is relative to bcc Li, hcp Tb (taken without spin, though weak 5d moments would lower that metal by about 20 meV per atom in r²SCAN with 4f frozen), hcp Sc (ferromagnetic in r²SCAN, unlike the real metal; the moments lower that metal by about 40 meV per Sc atom) and trigonal Se.", "Our list of phases has no other structure of this formula, so none was compared.", "Tb is calculated as trivalent, with its 4f electrons held in the core, so their moment and levels are left out. Its PAW file is pslibrary's, regenerated with an added f projector that was set by agreement with VASP.", "Holding 4f in the core leaves false steps in formation energy from one lanthanide to the next. The energy above the hull mostly cancels these steps. A frozen 4f shell overstates the lanthanides' contraction. In our r²SCAN tests against measured cells, insulators' volumes were typically 2% too large with Pr or Nd and 1 to 2% too small with Dy to Tm, against 0.5% too large with Y, La or Lu.", "The gap in r²SCAN is typically 20 to 30% too narrow, by our tests."], "structure": {"cell": {"a": 6.813, "b": 11.805, "c": 6.82, "beta": 109.45}, "sites": [["Li", "2a", 0, 0, 0], ["Li", "4g", 0, 0.3326, 0], ["Tb", "2d", 0, 0.5, 0.5], ["Sc", "4h", 0, 0.1668, 0.5], ["Se", "4i", 0.2353, 0, 0.7459], ["Se", "8j", 0.2453, 0.1733, 0.2559]], "relaxed_in": "r²SCAN", "before_relaxation": {"source": "a calculated one from the Alexandria database", "space_group": "C2/m", "cell": {"a": 6.828, "b": 11.829, "c": 6.835, "beta": 109.49}, "sites": [["Li", "2a", 0, 0, 0], ["Li", "4g", 0, 0.334, 0], ["Tb", "2d", 0, 0.5, 0.5], ["Sc", "4h", 0, 0.1669, 0.5], ["Se", "4i", 0.2358, 0, 0.7475], ["Se", "8j", 0.2444, 0.1734, 0.2542]]}}, "values": {"formation_energy_eV_per_atom": -1.867, "energy_above_hull_meV_per_atom": 7, "band_gap_eV": 1.65, "gap_is_direct": false, "least_direct_gap_eV": 2.19, "density_g_per_cm3": 4.77, "volume_Å3_per_atom": 21.55, "magnetic_order_without_4f_moments": "none", "dimensions_of_bonding": 3, "is_polar": false, "nearest_neighbours_Å": {"Li–Se": 2.72, "Sc–Se": 2.72, "Tb–Se": 2.84}, "neighbours": {"Li1": "6 Se (2 at 2.72 and 4 at 2.84 Å) [LiSe₆ octahedron]", "Li2": "6 Se (2 at 2.73 and 4 at 2.84 Å) [LiSe₆ octahedron]", "Tb": "6 Se at 2.84 Å [TbSe₆ octahedron]", "Sc": "6 Se (4 at 2.72 and 2 at 2.73 Å) [ScSe₆ octahedron]", "Se1": "3 Li (1 at 2.72 and 2 at 2.84 Å), 2 Sc at 2.73 Å and 1 Tb at 2.84 Å", "Se2": "2 Sc at 2.72 Å, 3 Li (1 at 2.73 and 2 at 2.84 Å) and 1 Tb at 2.84 Å"}, "shortest_distances_of_other_pairs_Å": {"Li–Li": 3.93, "Li–Sc": 3.93, "Sc–Sc": 3.93, "Tb–Sc": 3.93, "Li–Tb": 3.94}, "lowest_mixture_of_other_formulas": [{"formula": "LiScSe2", "space_group": "R-3m", "share_of_atoms": 0.667, "formation_energy_eV_per_atom": -1.831, "structure_is_by_analogy": true}, {"formula": "LiTbSe2", "space_group": "R-3m", "share_of_atoms": 0.333, "formation_energy_eV_per_atom": -1.961, "structure_is_from": "the Materials Project"}], "energy_above_that_mixture_meV_per_atom": 7}, "notes_on_the_results": {"notes": ["Through its 6 Se, each Li shares edges with 6 Li, 2 Tb and 4 Sc, and corners with 2 Tb and 4 Sc. Through its 6 Se, Tb shares edges with 6 Li and 6 Sc, and corners with 6 Li. Through its 6 Se, Sc shares edges with 6 Li, 3 Tb and 3 Sc, and corners with 6 Li.", "No moments survive from a start with parallel spins.", "The band gap is indirect, from Γ to the zone-boundary point k = (0, 1, 0). The least direct gap lies at a point near k = (0, 0.76, 0). Here k is in the reciprocal axes of the conventional cell."]}, "run_times": {"relaxation_and_ground_state": ["The learned potential PET-OMat, first guess at the structure, which DFT may not use (12 atoms): 9 s on 4 vCPUs (AMD EPYC).", "Our DFT code, r²SCAN single point, 2 runs (12 atoms): 22 s (36 k-points, spin-polarised) and 37 s (180 k-points) on 4 vCPUs (Intel Xeon).", "Our DFT code, r²SCAN relaxation (12 atoms, 36 k-points, 6 steps): 27 s on 4 vCPUs (Intel Xeon).", "Our DFT code, r²SCAN single point with band energies (12 atoms, 36 k-points, bands at 68 k-points): 10 s on 16 vCPUs (Intel Xeon).", "Our DFT code, r²SCAN single point with band energies (12 atoms, 36 k-points, bands at 28 k-points): 20 s on 4 vCPUs (Intel Xeon).", "Together these used 10 vCPU-minutes."]}}